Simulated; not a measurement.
{"formula": "Nb3Rh", "space_group": "Fm-3m", "property": "orbital make-up of the electronic states", "method": {"name": "r²SCAN, with Löwdin's projections of the states", "program": "our DFT code", "known_error": "In our tests on 61 crystals, our DFT code and VASP agreed within 0.05 eV on a centre and 1 point on a share nine times in ten, but another choice of orbitals often changes a share by 10 to 60% of itself, and typically moves a centre by 0.1 eV, or by 0.3 for an early metal's d and 0.7 for a metal's p."}, "notes": ["Our DFT code projects the states on free atoms' orbitals, made orthogonal by Löwdin's method, and our own script averages over energy, so counts and shares are approximate.", "A shell's centre is the mean energy of the middle 80% of its filled states, over all its element's atoms, and its marks are the means around their 10% and 90% points. Its count includes its share of the bonds, so a formally empty shell has one too.", "Energies are from the Fermi level, and states are counted down to −12 eV, or −17 for Nb 4d. A shell may have gaps between its marks, so its centre is a mean and needn't be a level. Weight in a distant band can pull a mark far out, and the centre too.", "Densities of states are of both spins, and are converged to about 5%, except beside narrow peaks and in dips. Those at the Fermi level are averaged over about 0.1 eV, so beside a steep edge they take in its tail.", "The rest of the states lies in shells that aren't named, such as most elements' outer s, or in no orbital, as between the atoms. Most metals' empty p shells aren't projected on, so their neighbours' counts and shares take in part of that weight."], "caution": "The crystal's structure or ground state is in some doubt; see the notes after the results.", "values": {"filled_shells": {"Nb 4d": {"electrons_per_atom": 4.2, "centre_eV": -2.39, "lower_mark_eV": -4.5, "upper_mark_eV": -0.8}, "Rh 4d": {"electrons_per_atom": 8.1, "centre_eV": -3.58, "lower_mark_eV": -4.6, "upper_mark_eV": -1.4}}, "states_at_the_fermi_level_per_eV_per_atom": 0.59, "mean_states_per_eV_per_atom_in_ranges_from_the_fermi_level": {"−1.5 to 0 eV": 0.89, "−0.3 to 0 eV": 0.47, "0 to 0.3 eV": 0.78, "0 to 1.5 eV": 1.15}, "shares_at_the_fermi_level_percent": {"Nb 4d": 63, "Rh 4d": 26, "the rest": 11}, "states_at_the_fermi_level_per_eV_per_atom_of_its_element": {"Nb 4d": 0.5, "Rh 4d": 0.61}}, "structure": {"cell": {"a": 6.442}, "sites": [["Nb", "4a", 0, 0, 0], ["Nb", "8c", 0.25, 0.25, 0.25], ["Rh", "4b", 0.5, 0.5, 0.5]], "relaxed_in": "r²SCAN", "starting_structure": "a calculated one from the Alexandria database"}, "ground_state": {"method": "r²SCAN", "program": "our DFT code", "energy_above_hull_meV_per_atom": 81, "magnetic_order": "none"}, "notes_on_the_results": {"notes": ["Within 1.5 eV of the Fermi level the density of states, per eV and atom and averaged over about 0.1 eV, is highest (1.56) at +0.50 eV. Within 1.5 eV of the Fermi level it is lowest (0.42) at −0.15 eV.", "The remaining notes are on the crystal's structure and ground state.", "The crystal lies 81 meV per atom above another structure of this formula, a measured one (COD 1538197) in space group Pm-3n."]}, "run_times": {"this_property": ["Our DFT code, r²SCAN single point with density of states (4 atoms, 10×10×10 k-mesh, 18×18×18 k-mesh for the density of states): 21 s on 4 vCPUs (Intel Xeon)."]}}